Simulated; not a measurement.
{"formula": "DyAg(C2O4)(SO4)·H2O", "space_group": "C2/m", "property": "infrared spectrum", "method": {"name": "r²SCAN+rVV10, from the harmonic vibrations at Γ and the Born charges, with the response to a field in r²SCAN", "program": "our DFT code", "known_error": "In our tests of r²SCAN on 200 measured infrared and Raman lines of 41 crystals, half of the frequencies were within 1.6% and nine in ten within 7%, soft ones worst, but no intensity was compared with a measurement; none of those tests used our PAW files with 4f in the core."}, "notes": ["By symmetry, the optical modes are 29Ag + 19Bg, seen in Raman spectra alone; and 17Au + 28Bu, seen in infrared spectra alone.", "Only a few kinds of bond are examined in naming a mode's motion, so it may also stretch others.", "The lines are at their harmonic, transverse frequencies, and a negative one is imaginary. Stability away from Γ wasn't calculated. Intensities are areas, averaged over directions and for a mole of the formula as it's written. A relative one has the largest as 100, and is null where symmetry forbids the line. Brackets give the direction of the field that is absorbed. Only the main shares of the kinetic energy are given.", "Harmonic stretches of bonds to H lie several per cent above the real ones.", "The remaining notes are on the crystal's structure and ground state.", "Dy is calculated as trivalent, with its 4f electrons held in the core, so their moment and levels are left out. Its PAW file is pslibrary's, regenerated with an added f projector that was set by agreement with VASP.", "r²SCAN+rVV10 puts Cu's and Ag's filled d levels too high, so such a compound's gap is typically 0.8 to 1.5 eV too narrow, and can close."], "caution": "Some of these results are doubtful; see the notes after them.", "values": {"infrared_active_lines": 45, "strongest_line_cm-1": null, "as_calculated_for_the_unstable_structure": {"strongest_line_cm-1": 1643, "its_intensity_km_per_mol": 2127, "total_intensity_km_per_mol": 10944, "highest_polar_longitudinal_frequency_cm-1": 3751, "lines": [{"frequency_cm-1": -235, "symmetry": "Au (∥ b)", "relative_intensity": 7, "raman_active": false, "kinetic_energy": "H 76%, O 22%", "motion": "turns H₂O groups"}, {"frequency_cm-1": -190, "symmetry": "Bg", "relative_intensity": null, "raman_active": true, "kinetic_energy": "H 56%, O 43%"}, {"frequency_cm-1": 52, "symmetry": "Bg", "relative_intensity": null, "raman_active": true, "kinetic_energy": "O 88%"}, {"frequency_cm-1": 52, "symmetry": "Bu (⊥ b)", "relative_intensity": 0, "raman_active": false, "kinetic_energy": "Ag 76%"}, {"frequency_cm-1": 58, "symmetry": "Au (∥ b)", "relative_intensity": 0, "raman_active": false, "kinetic_energy": "O 54%, Ag 32%"}, {"frequency_cm-1": 66, "symmetry": "Bg", "relative_intensity": null, "raman_active": true, "kinetic_energy": "Dy 56%, O 31%"}, {"frequency_cm-1": 73, "symmetry": "Ag", "relative_intensity": null, "raman_active": true, "kinetic_energy": "Ag 90%"}, {"frequency_cm-1": 76, "symmetry": "Bu (⊥ b)", "relative_intensity": 0, "raman_active": false, "kinetic_energy": "Ag 68%"}, {"frequency_cm-1": 81, "symmetry": "Ag", "relative_intensity": null, "raman_active": true, "kinetic_energy": "Dy 63%, O 24%"}, {"frequency_cm-1": 89, "symmetry": "Au (∥ b)", "relative_intensity": 0, "raman_active": false, "kinetic_energy": "O 90%", "motion": "shifts H₂O groups"}, {"frequency_cm-1": 102, "symmetry": "Au (∥ b)", "relative_intensity": 0, "raman_active": false, "kinetic_energy": "O 62%, Ag 20%"}, {"frequency_cm-1": 107, "symmetry": "Bg", "relative_intensity": null, "raman_active": true, "kinetic_energy": "Ag 55%, O 41%"}, {"frequency_cm-1": 107, "symmetry": "Ag", "relative_intensity": null, "raman_active": true, "kinetic_energy": "Ag 93%"}, {"frequency_cm-1": 112, "symmetry": "Bg", "relative_intensity": null, "raman_active": true, "kinetic_energy": "O 89%", "motion": "turns SO₄ groups"}, {"frequency_cm-1": 131, "symmetry": "Bg", "relative_intensity": null, "raman_active": true, "kinetic_energy": "O 71%, Ag 16%"}, {"frequency_cm-1": 133, "symmetry": "Ag", "relative_intensity": null, "raman_active": true, "kinetic_energy": "O 60%, S 23%", "motion": "shifts SO₄ groups"}, {"frequency_cm-1": 137, "symmetry": "Bu (⊥ b)", "relative_intensity": 2, "raman_active": false, "kinetic_energy": "O 58%, Dy 28%"}, {"frequency_cm-1": 138, "symmetry": "Ag", "relative_intensity": null, "raman_active": true, "kinetic_energy": "O 72%"}, {"frequency_cm-1": 140, "symmetry": "Au (∥ b)", "relative_intensity": 3, "raman_active": false, "kinetic_energy": "O 63%, Dy 21%, C 16%"}, {"frequency_cm-1": 148, "symmetry": "Au (∥ b)", "relative_intensity": 3, "raman_active": false, "kinetic_energy": "O 71%, Dy 18%"}, {"frequency_cm-1": 150, "symmetry": "Bu (⊥ b)", "relative_intensity": 4, "raman_active": false, "kinetic_energy": "O 56%, Dy 24%, S 17%"}, {"frequency_cm-1": 160, "symmetry": "Bg", "relative_intensity": null, "raman_active": true, "kinetic_energy": "O 60%, Dy 28%"}, {"frequency_cm-1": 167, "symmetry": "Bu (⊥ b)", "relative_intensity": 2, "raman_active": false, "kinetic_energy": "O 72%"}, {"frequency_cm-1": 168, "symmetry": "Ag", "relative_intensity": null, "raman_active": true, "kinetic_energy": "Dy 69%, O 21%"}, {"frequency_cm-1": 176, "symmetry": "Au (∥ b)", "relative_intensity": 0, "raman_active": false, "kinetic_energy": "O 94%", "motion": "bends C₂O₄ groups"}, {"frequency_cm-1": 182, "symmetry": "Bg", "relative_intensity": null, "raman_active": true, "kinetic_energy": "O 85%", "motion": "turns C₂O₄ groups"}, {"frequency_cm-1": 197, "symmetry": "Bu (⊥ b)", "relative_intensity": 2, "raman_active": false, "kinetic_energy": "O 66%, C 24%", "motion": "shifts C₂O₄ groups"}, {"frequency_cm-1": 201, "symmetry": "Ag", "relative_intensity": null, "raman_active": true, "kinetic_energy": "O 75%, Dy 19%"}, {"frequency_cm-1": 202, "symmetry": "Au (∥ b)", "relative_intensity": 3, "raman_active": false, "kinetic_energy": "O 84%", "motion": "bends C₂O₄ groups"}, {"frequency_cm-1": 211, "symmetry": "Bg", "relative_intensity": null, "raman_active": true, "kinetic_energy": "O 87%", "motion": "turns C₂O₄ groups"}, {"frequency_cm-1": 216, "symmetry": "Bu (⊥ b)", "relative_intensity": 7, "raman_active": false, "kinetic_energy": "O 66%, Dy 23%"}, {"frequency_cm-1": 224, "symmetry": "Ag", "relative_intensity": null, "raman_active": true, "kinetic_energy": "O 90%"}, {"frequency_cm-1": 235, "symmetry": "Bu (⊥ b)", "relative_intensity": 3, "raman_active": false, "kinetic_energy": "O 65%, C 24%", "motion": "shifts C₂O₄ groups"}, {"frequency_cm-1": 247, "symmetry": "Ag", "relative_intensity": null, "raman_active": true, "kinetic_energy": "O 89%", "motion": "turns C₂O₄ groups"}, {"frequency_cm-1": 248, "symmetry": "Bu (⊥ b)", "relative_intensity": 5, "raman_active": false, "kinetic_energy": "O 66%, C 19%", "motion": "shifts C₂O₄ groups"}, {"frequency_cm-1": 274, "symmetry": "Au (∥ b)", "relative_intensity": 0, "raman_active": false, "kinetic_energy": "O 70%, H 18%"}, {"frequency_cm-1": 282, "symmetry": "Bg", "relative_intensity": null, "raman_active": true, "kinetic_energy": "O 81%", "motion": "turns C₂O₄ groups"}, {"frequency_cm-1": 283, "symmetry": "Ag", "relative_intensity": null, "raman_active": true, "kinetic_energy": "O 87%", "motion": "shifts H₂O groups"}, {"frequency_cm-1": 285, "symmetry": "Bu (⊥ b)", "relative_intensity": 5, "raman_active": false, "kinetic_energy": "O 83%", "motion": "shifts H₂O groups"}, {"frequency_cm-1": 307, "symmetry": "Bg", "relative_intensity": null, "raman_active": true, "kinetic_energy": "O 60%, H 31%"}, {"frequency_cm-1": 308, "symmetry": "Au (∥ b)", "relative_intensity": 3, "raman_active": false, "kinetic_energy": "O 65%, C 18%, Ag 17%", "motion": "shifts C₂O₄ groups"}, {"frequency_cm-1": 385, "symmetry": "Bu (⊥ b)", "relative_intensity": 2, "raman_active": false, "kinetic_energy": "O 93%", "motion": "bends C₂O₄ groups"}, {"frequency_cm-1": 393, "symmetry": "Bu (⊥ b)", "relative_intensity": 1, "raman_active": false, "kinetic_energy": "O 89%", "motion": "shifts H₂O groups"}, {"frequency_cm-1": 397, "symmetry": "Ag", "relative_intensity": null, "raman_active": true, "kinetic_energy": "O 83%", "motion": "shifts H₂O groups"}, {"frequency_cm-1": 425, "symmetry": "Au (∥ b)", "relative_intensity": 0, "raman_active": false, "kinetic_energy": "O 98%", "motion": "bends SO₄ groups"}, {"frequency_cm-1": 433, "symmetry": "Bg", "relative_intensity": null, "raman_active": true, "kinetic_energy": "O 99%", "motion": "bends SO₄ groups"}, {"frequency_cm-1": 450, "symmetry": "Bu (⊥ b)", "relative_intensity": 0, "raman_active": false, "kinetic_energy": "O 96%"}, {"frequency_cm-1": 457, "symmetry": "Ag", "relative_intensity": null, "raman_active": true, "kinetic_energy": "O 99%", "motion": "bends SO₄ groups"}, {"frequency_cm-1": 469, "symmetry": "Bu (⊥ b)", "relative_intensity": 1, "raman_active": false, "kinetic_energy": "O 91%"}, {"frequency_cm-1": 490, "symmetry": "Au (∥ b)", "relative_intensity": 4, "raman_active": false, "kinetic_energy": "C 65%, O 32%", "motion": "bends C₂O₄ groups"}, {"frequency_cm-1": 510, "symmetry": "Bu (⊥ b)", "relative_intensity": 7, "raman_active": false, "kinetic_energy": "C 60%, O 38%", "motion": "bends C₂O₄ groups"}, {"frequency_cm-1": 519, "symmetry": "Ag", "relative_intensity": null, "raman_active": true, "kinetic_energy": "O 92%", "motion": "bends C₂O₄ groups"}, {"frequency_cm-1": 576, "symmetry": "Ag", "relative_intensity": null, "raman_active": true, "kinetic_energy": "O 91%", "motion": "bends C₂O₄ groups"}, {"frequency_cm-1": 586, "symmetry": "Au (∥ b)", "relative_intensity": 2, "raman_active": false, "kinetic_energy": "O 72%, S 26%", "motion": "bends SO₄ groups"}, {"frequency_cm-1": 588, "symmetry": "Bg", "relative_intensity": null, "raman_active": true, "kinetic_energy": "O 67%, S 23%", "motion": "bends SO₄ groups"}, {"frequency_cm-1": 591, "symmetry": "Ag", "relative_intensity": null, "raman_active": true, "kinetic_energy": "O 81%, C 17%", "motion": "bends C₂O₄ groups"}, {"frequency_cm-1": 604, "symmetry": "Bu (⊥ b)", "relative_intensity": 9, "raman_active": false, "kinetic_energy": "O 71%, S 22%", "motion": "bends SO₄ groups"}, {"frequency_cm-1": 609, "symmetry": "Ag", "relative_intensity": null, "raman_active": true, "kinetic_energy": "O 77%, S 23%", "motion": "bends SO₄ groups"}, {"frequency_cm-1": 618, "symmetry": "Bg", "relative_intensity": null, "raman_active": true, "kinetic_energy": "H 85%", "motion": "turns H₂O groups"}, {"frequency_cm-1": 618, "symmetry": "Bu (⊥ b)", "relative_intensity": 4, "raman_active": false, "kinetic_energy": "O 44%, H 38%, S 17%", "motion": "bends SO₄ groups"}, {"frequency_cm-1": 626, "symmetry": "Au (∥ b)", "relative_intensity": 4, "raman_active": false, "kinetic_energy": "H 93%", "motion": "turns H₂O groups"}, {"frequency_cm-1": 632, "symmetry": "Ag", "relative_intensity": null, "raman_active": true, "kinetic_energy": "O 50%, H 34%", "motion": "bends SO₄ groups"}, {"frequency_cm-1": 640, "symmetry": "Bg", "relative_intensity": null, "raman_active": true, "kinetic_energy": "O 84%, C 16%", "motion": "bends C₂O₄ groups"}, {"frequency_cm-1": 653, "symmetry": "Bu (⊥ b)", "relative_intensity": 7, "raman_active": false, "kinetic_energy": "H 47%, O 41%"}, {"frequency_cm-1": 653, "symmetry": "Ag", "relative_intensity": null, "raman_active": true, "kinetic_energy": "H 55%, O 35%", "motion": "turns H₂O groups"}, {"frequency_cm-1": 804, "symmetry": "Au (∥ b)", "relative_intensity": 5, "raman_active": false, "kinetic_energy": "O 75%, C 25%", "motion": "bends C₂O₄ groups"}, {"frequency_cm-1": 807, "symmetry": "Bu (⊥ b)", "relative_intensity": 6, "raman_active": false, "kinetic_energy": "O 74%, C 26%", "motion": "bends C₂O₄ groups"}, {"frequency_cm-1": 816, "symmetry": "Bg", "relative_intensity": null, "raman_active": true, "kinetic_energy": "C 87%", "motion": "bends C₂O₄ groups"}, {"frequency_cm-1": 849, "symmetry": "Bg", "relative_intensity": null, "raman_active": true, "kinetic_energy": "C 88%", "motion": "bends C₂O₄ groups"}, {"frequency_cm-1": 933, "symmetry": "Ag", "relative_intensity": null, "raman_active": true, "kinetic_energy": "O 75%, C 25%", "motion": "stretches C–C"}, {"frequency_cm-1": 954, "symmetry": "Ag", "relative_intensity": null, "raman_active": true, "kinetic_energy": "O 78%, C 22%", "motion": "stretches C–C"}, {"frequency_cm-1": 1023, "symmetry": "Bu (⊥ b)", "relative_intensity": 1, "raman_active": false, "kinetic_energy": "O 99%", "motion": "stretches S–O symmetrically"}, {"frequency_cm-1": 1026, "symmetry": "Ag", "relative_intensity": null, "raman_active": true, "kinetic_energy": "O 99%", "motion": "stretches S–O symmetrically"}, {"frequency_cm-1": 1066, "symmetry": "Au (∥ b)", "relative_intensity": 63, "raman_active": false, "kinetic_energy": "O 56%, S 43%", "motion": "stretches S–O antisymmetrically"}, {"frequency_cm-1": 1069, "symmetry": "Bg", "relative_intensity": null, "raman_active": true, "kinetic_energy": "O 56%, S 43%", "motion": "stretches S–O antisymmetrically"}, {"frequency_cm-1": 1099, "symmetry": "Ag", "relative_intensity": null, "raman_active": true, "kinetic_energy": "O 57%, S 43%", "motion": "stretches S–O antisymmetrically"}, {"frequency_cm-1": 1112, "symmetry": "Bu (⊥ b)", "relative_intensity": 51, "raman_active": false, "kinetic_energy": "O 59%, S 41%", "motion": "stretches S–O antisymmetrically"}, {"frequency_cm-1": 1189, "symmetry": "Bu (⊥ b)", "relative_intensity": 50, "raman_active": false, "kinetic_energy": "O 58%, S 42%", "motion": "stretches S–O antisymmetrically"}, {"frequency_cm-1": 1194, "symmetry": "Ag", "relative_intensity": null, "raman_active": true, "kinetic_energy": "O 57%, S 43%", "motion": "stretches S–O antisymmetrically"}, {"frequency_cm-1": 1361, "symmetry": "Au (∥ b)", "relative_intensity": 8, "raman_active": false, "kinetic_energy": "O 55%, C 45%", "motion": "stretches C–O symmetrically"}, {"frequency_cm-1": 1362, "symmetry": "Bu (⊥ b)", "relative_intensity": 8, "raman_active": false, "kinetic_energy": "O 55%, C 45%", "motion": "stretches C–O symmetrically"}, {"frequency_cm-1": 1479, "symmetry": "Ag", "relative_intensity": null, "raman_active": true, "kinetic_energy": "C 66%, O 33%", "motion": "stretches C–O symmetrically"}, {"frequency_cm-1": 1494, "symmetry": "Ag", "relative_intensity": null, "raman_active": true, "kinetic_energy": "C 71%, O 29%", "motion": "stretches C–O symmetrically"}, {"frequency_cm-1": 1630, "symmetry": "Bu (⊥ b)", "relative_intensity": 12, "raman_active": false, "kinetic_energy": "H 60%, C 24%, O 16%", "motion": "bends H₂O groups"}, {"frequency_cm-1": 1634, "symmetry": "Bg", "relative_intensity": null, "raman_active": true, "kinetic_energy": "C 76%, O 24%", "motion": "stretches C–O antisymmetrically"}, {"frequency_cm-1": 1635, "symmetry": "Ag", "relative_intensity": null, "raman_active": true, "kinetic_energy": "C 54%, H 26%, O 20%", "motion": "stretches C–O antisymmetrically"}, {"frequency_cm-1": 1643, "symmetry": "Bu (⊥ b)", "relative_intensity": 100, "raman_active": false, "kinetic_energy": "C 66%, O 29%", "motion": "stretches C–O antisymmetrically"}, {"frequency_cm-1": 1651, "symmetry": "Ag", "relative_intensity": null, "raman_active": true, "kinetic_energy": "H 67%, C 21%", "motion": "bends H₂O groups"}, {"frequency_cm-1": 1675, "symmetry": "Bu (⊥ b)", "relative_intensity": 2, "raman_active": false, "kinetic_energy": "C 48%, H 27%, O 24%", "motion": "stretches C–O antisymmetrically"}, {"frequency_cm-1": 3450, "symmetry": "Bu (⊥ b)", "relative_intensity": 74, "raman_active": false, "kinetic_energy": "H 94%", "motion": "stretches O–H"}, {"frequency_cm-1": 3451, "symmetry": "Ag", "relative_intensity": null, "raman_active": true, "kinetic_energy": "H 94%", "motion": "stretches O–H"}, {"frequency_cm-1": 3735, "symmetry": "Ag", "relative_intensity": null, "raman_active": true, "kinetic_energy": "H 94%", "motion": "stretches O–H"}, {"frequency_cm-1": 3740, "symmetry": "Bu (⊥ b)", "relative_intensity": 40, "raman_active": false, "kinetic_energy": "H 94%", "motion": "stretches O–H"}]}}, "structure": {"cell": {"a": 13.518, "b": 6.853, "c": 8.991, "beta": 116.37}, "sites": [["Ag", "4i", 0.0822, 0, 0.1675], ["Dy", "4i", 0.2443, 0, 0.7626], ["H", "4i", 0.3036, 0, 0.4815], ["H", "4i", 0.4169, 0, 0.642], ["C", "4g", 0, 0.3899, 0], ["C", "4i", 0.018, 0, 0.4303], ["S", "4i", 0.3286, 0, 0.2034], ["O", "4i", 0.0564, 0, 0.7162], ["O", "4i", 0.1199, 0, 0.4726], ["O", "4i", 0.2564, 0, 0.0222], ["O", "4i", 0.3366, 0, 0.6014], ["O", "4i", 0.4447, 0, 0.2394], ["O", "8j", 0.0901, 0.3081, 0.0889], ["O", "8j", 0.1985, 0.3267, 0.7216]], "relaxed_in": "r²SCAN+rVV10", "starting_structure": "a calculated one from the Materials Project"}, "ground_state": {"method": "r²SCAN+rVV10", "program": "our DFT code", "energy_above_hull_meV_per_atom": 53, "magnetic_order_without_4f_moments": "none"}, "notes_on_the_results": {"notes": ["No line or strength counts as a value, since the structure is unstable.", "The Born charges, as means over directions and each element's atoms, are 1.22 for Ag, 4.07 for Dy, 0.61 for H, 1.55 for C, 3.84 for S and −1.50 for O. A line's dipole needn't follow from the mean Born charges, since their principal values run from 0.91 to 1.41 for Ag, from 0.30 to 1.31 for H, from 0.42 to 2.97 for C and from −2.96 to −0.53 for O.", "An imaginary frequency means that in r²SCAN+rVV10 the crystal would distort along that vibration. Moving the atoms along the vibration at 235i cm⁻¹ would lower the space group to C2."]}, "run_times": {"this_property": ["Our DFT code, r²SCAN+rVV10 finite-difference Γ-point phonons with their ground state (32 atoms, 30 k-points): 67 min on 16 vCPUs (Intel Xeon).", "Our DFT code, r²SCAN DFPT permittivity and Born charges with their ground state (32 atoms, 30 k-points): 4.6 min on 16 vCPUs (Intel Xeon).", "Together these used 19 vCPU-hours."]}}